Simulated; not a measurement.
{"formula": "NdZnSbO", "space_group": "P4/nmm", "property": "orbital make-up of the electronic states", "method": {"name": "r²SCAN, with Löwdin's projections of the states", "program": "our DFT code", "known_error": "In our tests on 61 crystals, our DFT code and VASP agreed within 0.05 eV on a centre and 1 point on a share nine times in ten, but another choice of orbitals often changes a share by 10 to 60% of itself, and typically moves a centre by 0.1 eV, or by 0.3 for an early metal's d and 0.7 for a metal's p."}, "notes": ["Our DFT code projects the states on free atoms' orbitals, made orthogonal by Löwdin's method, and our own script averages over energy, so counts and shares are approximate.", "A shell's centre is the mean energy of the middle 80% of its filled states, over all its element's atoms, and its marks are the means around their 10% and 90% points. Its count includes its share of the bonds, so a formally empty shell has one too.", "What a shell has below the lowest energy that is counted, as in the 2s bands of N, O and F, is left out, so its count can be short.", "In our tests against measurement (in arXiv:1505.05245 and arXiv:2007.11150), r²SCAN put the d states of Zn and Cd 1.6 to 3.2 eV too high.", "Energies are from the valence-band top, and states are counted down to −12 eV, or −17 for Zn 3d and Sb 5s. A shell may have gaps between its marks, so its centre is a mean and needn't be a level. Weight in a distant band can pull a mark far out, and the centre too.", "The shares of the highest filled and the lowest empty state are means over any states that are degenerate with them. Those within 0.3 eV can differ, since a flatter band nearby can outweigh that state.", "The d shell of Nd is wide enough to take in part of the neighbours' states, so its weight in the filled states can be too high.", "These states are calculated without spin–orbit coupling, which would split Sb 5p, and could mix or swap the make-up of the band edges.", "The remaining notes are on the crystal's structure and ground state.", "Nd is calculated as trivalent, with its 4f electrons held in the core, so their moment and levels are left out. Its PAW file is pslibrary's, regenerated with an added f projector that was set by agreement with VASP.", "The ground state's band edges weren't searched for again with spin–orbit coupling, so its gap with that may be too wide. The ground state's two gaps alone don't show whether spin–orbit coupling has inverted the bands.", "With spin–orbit coupling a gap in r²SCAN is usually too narrow, unless the bands are inverted, so it needn't be nearer the real one than the gap without.", "The ground state's values with spin–orbit coupling are our DFT code's without it, plus the changes that VASP finds in r²SCAN, since our DFT code can't add it with our PAW files that hold 4f electrons in the core."], "caution": "Some of these results are doubtful; see the notes after them.", "structure": {"origin_choice": 2, "cell": {"a": 4.171, "c": 9.57}, "sites": [["Nd", "2c", 0.25, 0.25, 0.3829], ["Zn", "2a", 0.75, 0.25, 0], ["Sb", "2c", 0.25, 0.25, 0.8191], ["O", "2b", 0.75, 0.25, 0.5]], "relaxed_in": "r²SCAN", "starting_structure": "a calculated one from the Materials Project"}, "values": {"filled_shells": {"Nd 5d": {"electrons_per_atom": 1.4, "centre_eV": -4.6, "lower_mark_eV": -6.7, "upper_mark_eV": -1.9}, "Zn 3d": {"electrons_per_atom": 10.0, "centre_eV": -7.83, "lower_mark_eV": -8.1, "upper_mark_eV": -7.6}, "Sb 5s": {"electrons_per_atom": 1.7, "centre_eV": -9.59, "lower_mark_eV": -10.9, "upper_mark_eV": -5.1}, "Sb 5p": {"electrons_per_atom": 4.4, "centre_eV": -2.78, "lower_mark_eV": -5.7, "upper_mark_eV": -0.9}, "O 2p": {"electrons_per_atom": 4.8, "centre_eV": -4.52, "lower_mark_eV": -5.4, "upper_mark_eV": -3.4}}, "shares_within_0.3_eV_of_the_valence_band_top_percent": {"Sb 5p": 82, "Nd 5d": 9, "O 2p": 3, "Zn 3d": 2, "the rest": 3}, "shares_within_0.3_eV_of_the_conduction_band_bottom_percent": {"Nd 5d": 7, "Sb 5p": 3, "Zn 3d": 1, "O 2p": 1, "the rest": 88}, "shares_of_the_highest_filled_state_percent": {"Sb 5p": 82, "Nd 5d": 8, "O 2p": 6, "Zn 3d": 2, "the rest": 2}, "shares_of_the_lowest_empty_state_percent": {"Nd 5d": 9, "Zn 3d": 1, "the rest": 90}}, "ground_state": {"method": "r²SCAN", "program": "our DFT code", "energy_above_hull_meV_per_atom": 0, "magnetic_order_without_4f_moments": "none"}, "notes_on_the_results": {"notes": ["The rest of the states lies in shells that aren't named, such as most elements' outer s, or in no orbital, as between the atoms. At the conduction-band bottom it is so large that the named shells are a poor description. Most metals' empty p shells aren't projected on, so their neighbours' counts and shares take in part of that weight.", "The remaining notes are on the crystal's structure and ground state.", "Without spin–orbit coupling, a narrow gap in r²SCAN of a compound of Sb, Te, Hg or Tl can be too wide as well as too narrow."]}, "run_times": {"this_property": ["Our DFT code, r²SCAN single point with density of states (8 atoms, 147 k-points, 1,014-point k-mesh for the density of states): 8 s on 16 vCPUs (AMD EPYC)."]}}